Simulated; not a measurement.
{"series": "HCl splitting across Se–Se in amorphous films", "what_changes": "the film", "about": "These values are gathered from the members' own records, and the series may have further members that aren't given here. A pair of members is compared in the methods that have both. The methods disagree on it if two put it in opposite orders, each by more than any stated margin, and it's otherwise too close to tell if one is within that margin. Signs are counted likewise. A percentage is null where the mean size is within the margin. Agreement between methods doesn't show that they're right.", "quantities": [{"quantity": "the lowest top over the free gas, in eV", "methods_and_checks": ["Plane-wave PAW DFT in VASP 6.6.1, at Γ, in periodic amorphous cells with no surface, which a learned potential quenched or annealed and DFT relaxed. The learned potential PET-MAD searched the bonds, and r²SCAN+rVV10 repeated a few. The other methods are single points at its structures. A molecule H–Y splits across a bond M–X, to give M–Y and X–H. It reacts, with no second one to help it, and energies have no zero-point term. A top is a path's highest saddle, and its barrier counts from the lowest minimum found before it, inside the film. A lowest value is among the few bonds that DFT repeated, and a typical one is a mean over about three near the potential's median. Energies over the free gas include the strain of making room in a cell of fixed volume, which a surface would spare, and which can outweigh the bonds' own energies in a dense film or for a large molecule. At a metal, Y usually ends among several cations, of which M is only one and needn't be the nearest, so a film's different bonds can give much the same products. In a silicate X may have no second Si, so that the reaction there cuts no bridge between two Si. These reactions missed our thin check against measurements: the lowest energies of reaction were about 1.1 eV (530%) too low, the measured ones lay between our lowest and typical ones, and one of three orders was wrong. In small molecules all four functionals put such tops about 0.2 eV (15%) under CCSD(T)'s, so their agreement doesn't bound the error. A typical value is also unsure by about 0.2 eV (11 to 27%), from the choice of bonds. In films with a metal, a harder search moved values by up to 0.4 eV (about half their size), and a large molecule's typical ones by far more."], "members": [{"member": "amorphous As₂Se₃", "r²SCAN+rVV10": 0.68, "r²SCAN": 0.97, "rev-vdW-DF2": 0.43, "PBE0-D3(BJ)": 0.7}, {"member": "amorphous GeSe₂", "note": "M and X stay bonded.", "r²SCAN+rVV10": 0.97, "r²SCAN": 1.22, "rev-vdW-DF2": 0.85, "PBE0-D3(BJ)": 1.09}], "agreement": {"margin": 0.1, "all methods": {"on_each_member's_sign": {"agree": 2, "disagree": 0}, "on_each_pair's_order": {"agree": 1, "disagree": 0}}, "r²SCAN against r²SCAN+rVV10": {"on_each_member's_sign": {"agree": 2, "disagree": 0}, "on_each_pair's_order": {"agree": 1, "disagree": 0}, "mean_difference": 0.27, "mean_absolute_difference_as_percent_of_the_mean_size": 32.7, "mean_absolute_difference_in_changes_between_members_as_percent_of_their_mean_size": 13.8}, "rev-vdW-DF2 against r²SCAN+rVV10": {"on_each_member's_sign": {"agree": 2, "disagree": 0}, "on_each_pair's_order": {"agree": 1, "disagree": 0}, "mean_difference": -0.185, "mean_absolute_difference_as_percent_of_the_mean_size": 22.4, "mean_absolute_difference_in_changes_between_members_as_percent_of_their_mean_size": 44.8}, "PBE0-D3(BJ) against r²SCAN+rVV10": {"on_each_member's_sign": {"agree": 2, "disagree": 0}, "on_each_pair's_order": {"agree": 1, "disagree": 0}, "mean_difference": 0.07, "mean_absolute_difference_as_percent_of_the_mean_size": 8.5, "mean_absolute_difference_in_changes_between_members_as_percent_of_their_mean_size": 34.5}}}, {"quantity": "the barrier at the bond with the lowest top, in eV", "methods_and_checks": ["Plane-wave PAW DFT in VASP 6.6.1, at Γ, in periodic amorphous cells with no surface, which a learned potential quenched or annealed and DFT relaxed. The learned potential PET-MAD searched the bonds, and r²SCAN+rVV10 repeated a few. The other methods are single points at its structures. A molecule H–Y splits across a bond M–X, to give M–Y and X–H. It reacts, with no second one to help it, and energies have no zero-point term. A top is a path's highest saddle, and its barrier counts from the lowest minimum found before it, inside the film. A lowest value is among the few bonds that DFT repeated, and a typical one is a mean over about three near the potential's median. Energies over the free gas include the strain of making room in a cell of fixed volume, which a surface would spare, and which can outweigh the bonds' own energies in a dense film or for a large molecule. At a metal, Y usually ends among several cations, of which M is only one and needn't be the nearest, so a film's different bonds can give much the same products. In a silicate X may have no second Si, so that the reaction there cuts no bridge between two Si. These reactions missed our thin check against measurements: the lowest energies of reaction were about 1.1 eV (530%) too low, the measured ones lay between our lowest and typical ones, and one of three orders was wrong. In small molecules all four functionals put such tops about 0.2 eV (15%) under CCSD(T)'s, so their agreement doesn't bound the error. A typical value is also unsure by about 0.2 eV (11 to 27%), from the choice of bonds. In films with a metal, a harder search moved values by up to 0.4 eV (about half their size), and a large molecule's typical ones by far more."], "members": [{"member": "amorphous As₂Se₃", "r²SCAN+rVV10": 0.95, "r²SCAN": 0.97, "rev-vdW-DF2": 0.71, "PBE0-D3(BJ)": 1.01}, {"member": "amorphous GeSe₂", "note": "M and X stay bonded.", "r²SCAN+rVV10": 1.4, "r²SCAN": 1.41, "rev-vdW-DF2": 1.29, "PBE0-D3(BJ)": 1.55}], "agreement": {"margin": 0.1, "all methods": {"on_each_member's_sign": {"agree": 2, "disagree": 0}, "on_each_pair's_order": {"agree": 1, "disagree": 0}}, "r²SCAN against r²SCAN+rVV10": {"on_each_member's_sign": {"agree": 2, "disagree": 0}, "on_each_pair's_order": {"agree": 1, "disagree": 0}, "mean_difference": 0.015, "mean_absolute_difference_as_percent_of_the_mean_size": 1.3, "mean_absolute_difference_in_changes_between_members_as_percent_of_their_mean_size": 2.2}, "rev-vdW-DF2 against r²SCAN+rVV10": {"on_each_member's_sign": {"agree": 2, "disagree": 0}, "on_each_pair's_order": {"agree": 1, "disagree": 0}, "mean_difference": -0.175, "mean_absolute_difference_as_percent_of_the_mean_size": 14.9, "mean_absolute_difference_in_changes_between_members_as_percent_of_their_mean_size": 28.9}, "PBE0-D3(BJ) against r²SCAN+rVV10": {"on_each_member's_sign": {"agree": 2, "disagree": 0}, "on_each_pair's_order": {"agree": 1, "disagree": 0}, "mean_difference": 0.105, "mean_absolute_difference_as_percent_of_the_mean_size": 8.9, "mean_absolute_difference_in_changes_between_members_as_percent_of_their_mean_size": 20.0}}}, {"quantity": "the lowest energy of reaction, in eV", "methods_and_checks": ["Plane-wave PAW DFT in VASP 6.6.1, at Γ, in periodic amorphous cells with no surface, which a learned potential quenched or annealed and DFT relaxed. The learned potential PET-MAD searched the bonds, and r²SCAN+rVV10 repeated a few. The other methods are single points at its structures. A molecule H–Y splits across a bond M–X, to give M–Y and X–H. It reacts, with no second one to help it, and energies have no zero-point term. A top is a path's highest saddle, and its barrier counts from the lowest minimum found before it, inside the film. A lowest value is among the few bonds that DFT repeated, and a typical one is a mean over about three near the potential's median. Energies over the free gas include the strain of making room in a cell of fixed volume, which a surface would spare, and which can outweigh the bonds' own energies in a dense film or for a large molecule. At a metal, Y usually ends among several cations, of which M is only one and needn't be the nearest, so a film's different bonds can give much the same products. In a silicate X may have no second Si, so that the reaction there cuts no bridge between two Si. These reactions missed our thin check against measurements: the lowest energies of reaction were about 1.1 eV (530%) too low, the measured ones lay between our lowest and typical ones, and one of three orders was wrong. In small molecules all four functionals put such tops about 0.2 eV (15%) under CCSD(T)'s, so their agreement doesn't bound the error. A typical value is also unsure by about 0.2 eV (11 to 27%), from the choice of bonds. In films with a metal, a harder search moved values by up to 0.4 eV (about half their size), and a large molecule's typical ones by far more."], "members": [{"member": "amorphous As₂Se₃", "r²SCAN+rVV10": 0.26, "r²SCAN": 0.53, "rev-vdW-DF2": 0.14, "PBE0-D3(BJ)": 0.21}, {"member": "amorphous GeSe₂", "note": "M and X stay bonded.", "r²SCAN+rVV10": 0.16, "r²SCAN": 0.41, "rev-vdW-DF2": 0.11, "PBE0-D3(BJ)": 0.17}], "agreement": {"margin": 0.1, "all methods": {"on_each_member's_sign": {"agree": 2, "disagree": 0}, "on_each_pair's_order": {"agree": 0, "disagree": 0, "too_close_to_tell": 1}}, "r²SCAN against r²SCAN+rVV10": {"on_each_member's_sign": {"agree": 2, "disagree": 0}, "on_each_pair's_order": {"agree": 0, "disagree": 0, "too_close_to_tell": 1}, "mean_difference": 0.26, "mean_absolute_difference_as_percent_of_the_mean_size": 123.8, "mean_absolute_difference_in_changes_between_members_as_percent_of_their_mean_size": null}, "rev-vdW-DF2 against r²SCAN+rVV10": {"on_each_member's_sign": {"agree": 2, "disagree": 0}, "on_each_pair's_order": {"agree": 0, "disagree": 0, "too_close_to_tell": 1}, "mean_difference": -0.085, "mean_absolute_difference_as_percent_of_the_mean_size": 40.5, "mean_absolute_difference_in_changes_between_members_as_percent_of_their_mean_size": null}, "PBE0-D3(BJ) against r²SCAN+rVV10": {"on_each_member's_sign": {"agree": 2, "disagree": 0}, "on_each_pair's_order": {"agree": 0, "disagree": 0, "too_close_to_tell": 1}, "mean_difference": -0.02, "mean_absolute_difference_as_percent_of_the_mean_size": 14.3, "mean_absolute_difference_in_changes_between_members_as_percent_of_their_mean_size": null}}}, {"quantity": "a typical top over the free gas, in eV", "methods_and_checks": ["Plane-wave PAW DFT in VASP 6.6.1, at Γ, in periodic amorphous cells with no surface, which a learned potential quenched or annealed and DFT relaxed. The learned potential PET-MAD searched the bonds, and r²SCAN+rVV10 repeated a few. The other methods are single points at its structures. A molecule H–Y splits across a bond M–X, to give M–Y and X–H. It reacts, with no second one to help it, and energies have no zero-point term. A top is a path's highest saddle, and its barrier counts from the lowest minimum found before it, inside the film. A lowest value is among the few bonds that DFT repeated, and a typical one is a mean over about three near the potential's median. Energies over the free gas include the strain of making room in a cell of fixed volume, which a surface would spare, and which can outweigh the bonds' own energies in a dense film or for a large molecule. At a metal, Y usually ends among several cations, of which M is only one and needn't be the nearest, so a film's different bonds can give much the same products. In a silicate X may have no second Si, so that the reaction there cuts no bridge between two Si. These reactions missed our thin check against measurements: the lowest energies of reaction were about 1.1 eV (530%) too low, the measured ones lay between our lowest and typical ones, and one of three orders was wrong. In small molecules all four functionals put such tops about 0.2 eV (15%) under CCSD(T)'s, so their agreement doesn't bound the error. A typical value is also unsure by about 0.2 eV (11 to 27%), from the choice of bonds. In films with a metal, a harder search moved values by up to 0.4 eV (about half their size), and a large molecule's typical ones by far more."], "members": [{"member": "amorphous As₂Se₃", "note": "It's over 2 bonds. The potential found a path of this reaction's own at only 9 of 32 random bonds. A doubt at one of them: The path's stretches weren't all joined by saddles' own descents, so it may have a further hump.", "r²SCAN+rVV10": 1.21, "r²SCAN": 1.51, "rev-vdW-DF2": 0.96, "PBE0-D3(BJ)": 1.33}, {"member": "amorphous GeSe₂", "note": "It's over 3 bonds. The potential found a path of this reaction's own at only 10 of 30 random bonds. M and X stay bonded at 1 of them. A doubt at one of them: At the top, the gap nearly closes, so a single determinant may be unreliable.", "r²SCAN+rVV10": 1.4, "r²SCAN": 1.66, "rev-vdW-DF2": 1.19, "PBE0-D3(BJ)": 1.56}], "agreement": {"margin": 0.1, "all methods": {"on_each_member's_sign": {"agree": 2, "disagree": 0}, "on_each_pair's_order": {"agree": 1, "disagree": 0}}, "r²SCAN against r²SCAN+rVV10": {"on_each_member's_sign": {"agree": 2, "disagree": 0}, "on_each_pair's_order": {"agree": 1, "disagree": 0}, "mean_difference": 0.28, "mean_absolute_difference_as_percent_of_the_mean_size": 21.5, "mean_absolute_difference_in_changes_between_members_as_percent_of_their_mean_size": 21.1}, "rev-vdW-DF2 against r²SCAN+rVV10": {"on_each_member's_sign": {"agree": 2, "disagree": 0}, "on_each_pair's_order": {"agree": 1, "disagree": 0}, "mean_difference": -0.23, "mean_absolute_difference_as_percent_of_the_mean_size": 17.6, "mean_absolute_difference_in_changes_between_members_as_percent_of_their_mean_size": 21.1}, "PBE0-D3(BJ) against r²SCAN+rVV10": {"on_each_member's_sign": {"agree": 2, "disagree": 0}, "on_each_pair's_order": {"agree": 1, "disagree": 0}, "mean_difference": 0.14, "mean_absolute_difference_as_percent_of_the_mean_size": 10.7, "mean_absolute_difference_in_changes_between_members_as_percent_of_their_mean_size": 21.1}}}, {"quantity": "a typical barrier, in eV", "methods_and_checks": ["Plane-wave PAW DFT in VASP 6.6.1, at Γ, in periodic amorphous cells with no surface, which a learned potential quenched or annealed and DFT relaxed. The learned potential PET-MAD searched the bonds, and r²SCAN+rVV10 repeated a few. The other methods are single points at its structures. A molecule H–Y splits across a bond M–X, to give M–Y and X–H. It reacts, with no second one to help it, and energies have no zero-point term. A top is a path's highest saddle, and its barrier counts from the lowest minimum found before it, inside the film. A lowest value is among the few bonds that DFT repeated, and a typical one is a mean over about three near the potential's median. Energies over the free gas include the strain of making room in a cell of fixed volume, which a surface would spare, and which can outweigh the bonds' own energies in a dense film or for a large molecule. At a metal, Y usually ends among several cations, of which M is only one and needn't be the nearest, so a film's different bonds can give much the same products. In a silicate X may have no second Si, so that the reaction there cuts no bridge between two Si. These reactions missed our thin check against measurements: the lowest energies of reaction were about 1.1 eV (530%) too low, the measured ones lay between our lowest and typical ones, and one of three orders was wrong. In small molecules all four functionals put such tops about 0.2 eV (15%) under CCSD(T)'s, so their agreement doesn't bound the error. A typical value is also unsure by about 0.2 eV (11 to 27%), from the choice of bonds. In films with a metal, a harder search moved values by up to 0.4 eV (about half their size), and a large molecule's typical ones by far more."], "members": [{"member": "amorphous As₂Se₃", "note": "It's over 2 bonds. The potential found a path of this reaction's own at only 9 of 32 random bonds. A doubt at one of them: The path's stretches weren't all joined by saddles' own descents, so it may have a further hump.", "r²SCAN+rVV10": 1.45, "r²SCAN": 1.46, "rev-vdW-DF2": 1.22, "PBE0-D3(BJ)": 1.62}, {"member": "amorphous GeSe₂", "note": "It's over 3 bonds. The potential found a path of this reaction's own at only 10 of 30 random bonds. M and X stay bonded at 1 of them. A doubt at one of them: At the top, the gap nearly closes, so a single determinant may be unreliable.", "r²SCAN+rVV10": 1.79, "r²SCAN": 1.81, "rev-vdW-DF2": 1.59, "PBE0-D3(BJ)": 1.99}], "agreement": {"margin": 0.1, "all methods": {"on_each_member's_sign": {"agree": 2, "disagree": 0}, "on_each_pair's_order": {"agree": 1, "disagree": 0}}, "r²SCAN against r²SCAN+rVV10": {"on_each_member's_sign": {"agree": 2, "disagree": 0}, "on_each_pair's_order": {"agree": 1, "disagree": 0}, "mean_difference": 0.015, "mean_absolute_difference_as_percent_of_the_mean_size": 0.9, "mean_absolute_difference_in_changes_between_members_as_percent_of_their_mean_size": 2.9}, "rev-vdW-DF2 against r²SCAN+rVV10": {"on_each_member's_sign": {"agree": 2, "disagree": 0}, "on_each_pair's_order": {"agree": 1, "disagree": 0}, "mean_difference": -0.215, "mean_absolute_difference_as_percent_of_the_mean_size": 13.3, "mean_absolute_difference_in_changes_between_members_as_percent_of_their_mean_size": 8.8}, "PBE0-D3(BJ) against r²SCAN+rVV10": {"on_each_member's_sign": {"agree": 2, "disagree": 0}, "on_each_pair's_order": {"agree": 1, "disagree": 0}, "mean_difference": 0.185, "mean_absolute_difference_as_percent_of_the_mean_size": 11.4, "mean_absolute_difference_in_changes_between_members_as_percent_of_their_mean_size": 8.8}}}, {"quantity": "a typical energy of reaction, in eV", "methods_and_checks": ["Plane-wave PAW DFT in VASP 6.6.1, at Γ, in periodic amorphous cells with no surface, which a learned potential quenched or annealed and DFT relaxed. The learned potential PET-MAD searched the bonds, and r²SCAN+rVV10 repeated a few. The other methods are single points at its structures. A molecule H–Y splits across a bond M–X, to give M–Y and X–H. It reacts, with no second one to help it, and energies have no zero-point term. A top is a path's highest saddle, and its barrier counts from the lowest minimum found before it, inside the film. A lowest value is among the few bonds that DFT repeated, and a typical one is a mean over about three near the potential's median. Energies over the free gas include the strain of making room in a cell of fixed volume, which a surface would spare, and which can outweigh the bonds' own energies in a dense film or for a large molecule. At a metal, Y usually ends among several cations, of which M is only one and needn't be the nearest, so a film's different bonds can give much the same products. In a silicate X may have no second Si, so that the reaction there cuts no bridge between two Si. These reactions missed our thin check against measurements: the lowest energies of reaction were about 1.1 eV (530%) too low, the measured ones lay between our lowest and typical ones, and one of three orders was wrong. In small molecules all four functionals put such tops about 0.2 eV (15%) under CCSD(T)'s, so their agreement doesn't bound the error. A typical value is also unsure by about 0.2 eV (11 to 27%), from the choice of bonds. In films with a metal, a harder search moved values by up to 0.4 eV (about half their size), and a large molecule's typical ones by far more."], "members": [{"member": "amorphous As₂Se₃", "note": "It's over 2 bonds. The potential found a path of this reaction's own at only 9 of 32 random bonds. A rearrangement of the film's own is taken out of it.", "r²SCAN+rVV10": 0.72, "r²SCAN": 1.0, "rev-vdW-DF2": 0.66, "PBE0-D3(BJ)": 0.6}, {"member": "amorphous GeSe₂", "note": "It's over 3 bonds. The potential found a path of this reaction's own at only 10 of 30 random bonds. M and X stay bonded at 1 of them.", "r²SCAN+rVV10": 0.56, "r²SCAN": 0.82, "rev-vdW-DF2": 0.53, "PBE0-D3(BJ)": 0.52}], "agreement": {"margin": 0.1, "all methods": {"on_each_member's_sign": {"agree": 2, "disagree": 0}, "on_each_pair's_order": {"agree": 0, "disagree": 0, "too_close_to_tell": 1}}, "r²SCAN against r²SCAN+rVV10": {"on_each_member's_sign": {"agree": 2, "disagree": 0}, "on_each_pair's_order": {"agree": 1, "disagree": 0}, "mean_difference": 0.27, "mean_absolute_difference_as_percent_of_the_mean_size": 42.2, "mean_absolute_difference_in_changes_between_members_as_percent_of_their_mean_size": 12.5}, "rev-vdW-DF2 against r²SCAN+rVV10": {"on_each_member's_sign": {"agree": 2, "disagree": 0}, "on_each_pair's_order": {"agree": 1, "disagree": 0}, "mean_difference": -0.045, "mean_absolute_difference_as_percent_of_the_mean_size": 7.0, "mean_absolute_difference_in_changes_between_members_as_percent_of_their_mean_size": 18.7}, "PBE0-D3(BJ) against r²SCAN+rVV10": {"on_each_member's_sign": {"agree": 2, "disagree": 0}, "on_each_pair's_order": {"agree": 0, "disagree": 0, "too_close_to_tell": 1}, "mean_difference": -0.08, "mean_absolute_difference_as_percent_of_the_mean_size": 12.5, "mean_absolute_difference_in_changes_between_members_as_percent_of_their_mean_size": 50.0}}}]}